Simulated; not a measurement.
{"formula": "Ti2O3", "space_group": "P-1", "property": "band gap and magnetic moments under pressure", "method": {"name": "r²SCAN+U (U = 1.4 eV on Ti), from cells of slightly less and more volume with the shape and atoms relaxed, at 0 K", "program": "dft", "known_error": "In our tests of r²SCAN on nine mostly stiff crystals without moments, the gap's dE/d ln V was on average 1.0 eV from the measured one and its dE/dP 7 meV per GPa, though a soft crystal's error per GPa can be many times that, and those tests say nothing of a magnet's slopes."}, "notes": ["The remaining notes are on the crystal's structure and ground state.", "A real form can lie above another if it is made at high pressure or temperature. DFT can also misrank two forms, as r²SCAN puts rutile above anatase, and hcp Co above bcc.", "A non-collinear magnetic order, of which none was calculated, may be lower.", "r²SCAN+U can choose the wrong magnetic order, or give one to a crystal that really has none.", "A U can give moments to a compound with one d electron that really has none, as it does the metal SrVO₃, and VO₂, whose ions really pair.", "With a U, an order of the d orbitals can distort a crystal far more than it really does."], "caution": "Some of these results are doubtful; see the notes after them.", "values": {"gap_slope_with_pressure_meV_per_GPa": null, "gap_slope_with_log_volume_eV": null, "least_direct_gap_slope_with_log_volume_eV": null, "log_moment_slope_with_log_volume": null, "hydrostatic_bulk_modulus_GPa": 169}, "measured": ["The measured bulk modulus is 206 GPa, by x-ray diffraction under pressure (Nishio-Hamane et al., High Pressure Research, 2009).", "Crystals usually soften as they warm, so a modulus that is measured at room temperature tends to lie below the true one at 0 K.", "Measured on Ti2O3 (α-Al2O3 type, R-3c): bulk modulus 206.44 GPa (296 K, isothermal, Hill average of single-crystal constants, ultrasonic pulse).", "Measured on Ti2O3 (R-3c): bulk modulus 206 GPa (powder, synchrotron X-ray diffraction in a diamond anvil cell)."], "structure": {"cell": {"a": 5.15, "b": 5.218, "c": 5.5, "alpha": 118.08, "beta": 90.31, "gamma": 119.2}, "sites": [["Ti", "2i", 0.1432, 0.2901, 0.4471], ["Ti", "2i", 0.3527, 0.7088, 0.056], ["O", "2i", 0.0566, 0.7962, 0.2407], ["O", "2i", 0.2419, 0.8115, 0.7491], ["O", "2i", 0.4601, 0.5027, 0.2542]], "relaxed_in": "r²SCAN+U (U = 1.4 eV on Ti)", "starting_structure": "a measured one from the Crystallography Open Database"}, "ground_state": {"method": "r²SCAN+U", "program": "dft", "energy_above_hull_meV_per_atom": 11, "band_gap_eV": 0.86, "magnetic_order": "antiferromagnetic"}, "notes_on_the_results": {"notes": ["With 2% less and more volume (steps of 0.02 in ln V), and the shape and atoms relaxed, in the same magnetic order, the pressure changes by +3.30 and −3.46 GPa, which is a bulk modulus of 169 GPa. Each 1% of volume changes a by 0.06%, b by 0.27% and c by 0.47%, and the angles too.", "The r²SCAN+U gap changes by −27 meV when squeezed and by +64 meV when stretched. Those make no single slope. The squeezed side alone gives a dE/d ln V of 1.37 eV and the stretched side 3.18, and neither counts as a result.", "The least direct gap changes by −20 meV when squeezed and by +71 meV when stretched. Those make no single slope. The squeezed side alone gives a dE/d ln V of 0.99 eV and the stretched side 3.54, and neither counts as a result.", "The integral of the spin density's size, which is 0.38 μB per atom, changes by −3.12% when squeezed and by +1.86% when stretched. Those make no single slope, as where the spin state changes. The squeezed side alone gives a d ln m/d ln V of 1.56 and the stretched side 0.93, and neither counts as a result.", "The remaining notes are on the crystal's structure and ground state.", "The crystal's structure is within 0.1 Å of space group C2/c.", "The crystal's relaxation began in space group R-3c with 10 atoms in the primitive cell, and didn't keep that symmetry.", "The crystal lies 11 meV per atom above another structure of this formula, one from OQMD in space group Immm."]}, "run_times": {"this_property": ["r²SCAN+U relaxation in a fixed cell, 11 runs (20 atoms, 196 k-points, spin-polarised): from 2.0 min (1 step) to 13 min (4 steps) on 16 vCPUs, summing to 71 min.", "r²SCAN+U single point with band energies, 3 runs (20 atoms, 196 k-points, bands at 93 k-points, spin-polarised): 78 s to 2.5 min each on 16 vCPUs (Intel Xeon), summing to 5.4 min.", "Together these used 20 vCPU-hours."]}}